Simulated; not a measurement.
{"formula": "Ru2Sb3As", "space_group": "Pm", "property": "Mössbauer parameters", "of": {"nucleus": "121Sb"}, "method": {"name": "r²SCAN", "program": "dft", "known_error": "In our tests its isomer shifts missed 16 measured ones by 0.5 mm/s on average, and its quadrupole couplings missed 83 measured ones of various elements, three of them Sb's, by 10% in the median."}, "notes": ["The parameters are for atoms at rest. Velocities are for the γ ray of 37.13 keV. The coupling is eQVzz, for the ground level's tabulated quadrupole moment Q of −543 mb (Stone, IAEA, INDC(NDS)-0833, 2021). A site's number counts its element's sites in the structure's order.", "The isomer shift is against InSb, from the density at the nucleus by a straight line that is fitted to the measured shifts of 16 sites. In our tests that line put InSb itself at +0.47 mm/s, and not at zero. How well it ranks similar crystals hasn't been tested.", "Spin–orbit coupling is left out, which can move the gradients at and beside Sb. In our tests it moved some heavy elements' by next to nothing, and Bi's in Bi₂Se₃ by over half."], "caution": "The crystal's structure or ground state is in some doubt; see the notes after the results.", "values": {"sites": {"Sb1": {"isomer_shift_mm_per_s": 0.05, "quadrupole_coupling_mm_per_s": 11.36, "Vzz_1e21_V_per_m2": -25.9, "asymmetry": 0.72, "Vzz_axis": "towards a neighbouring Ru"}, "Sb2": {"isomer_shift_mm_per_s": 0.05, "quadrupole_coupling_mm_per_s": 11.28, "Vzz_1e21_V_per_m2": -25.7, "asymmetry": 0.74, "Vzz_axis": "at 17° to its shortest bond (to Ru)"}, "Sb3": {"isomer_shift_mm_per_s": -0.32, "quadrupole_coupling_mm_per_s": 11.16, "Vzz_1e21_V_per_m2": -25.5, "asymmetry": 0.69, "Vzz_axis": "at 16° to its shortest bond (to Ru)"}}, "mean_isomer_shift_mm_per_s": -0.07}, "structure": {"cell": {"a": 5.848, "b": 3.167, "c": 6.598, "beta": 91.24}, "sites": [["Ru", "1a", 0, 0, 0], ["Ru", "1b", 0.4784, 0.5, 0.4829], ["Sb", "1a", 0.1669, 0, 0.6357], ["Sb", "1a", 0.8023, 0, 0.3508], ["Sb", "1b", 0.6572, 0.5, 0.8593], ["As", "1b", 0.2995, 0.5, 0.1331]], "relaxed_in": "r²SCAN", "starting_structure": "a calculated one from the Open Quantum Materials Database"}, "ground_state": {"method": "r²SCAN", "program": "dft", "energy_above_hull_meV_per_atom": 37, "magnetic_order": "none"}, "notes_on_the_results": {"notes": ["By Löwdin's projections, Sb1's valence shell holds 1.61 s and 3.23 p electrons, of which the p orbital along the axis of Vzz holds 1.22 electrons, and the two across it 1.00 each on average; Sb2's valence shell holds 1.61 s and 3.22 p electrons, of which the p orbital along the axis of Vzz holds 1.22 electrons, and the two across it 1.00 each on average; Sb3's valence shell holds 1.65 s and 3.17 p electrons, of which the p orbital along the axis of Vzz holds 1.21 electrons, and the two across it 0.98 each on average. These counts move charge from anions to cations, so they compare only between sites with like neighbours, and to about 0.03 electron. In our tests such counts followed large changes of a gradient, but not always those of about 10%. In a few test crystals an s electron was worth about −19 mm/s of shift, and a p electron +1.", "The remaining notes are on the crystal's structure and ground state.", "In r²SCAN, a gap as narrow as this crystal's is often half the real one, or less."]}, "run_times": {"this_property": ["r²SCAN single point with electric field gradients (6 atoms, 320 k-points): 18 s on 4 vCPUs (AMD EPYC).", "r²SCAN single point (6 atoms, 320 k-points): 28 s on 4 vCPUs (AMD EPYC).", "Together these used 3.1 vCPU-minutes."]}}